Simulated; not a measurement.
{"formula": "Fe4O5", "space_group": "Cmcm", "property": "the thermal expansion, the Grüneisen parameter, and the volume and bulk modulus when warm", "method": {"name": "quasi-harmonic phonons, starting from the crystal as relaxed in r²SCAN+U (U = 2.5 eV on Fe)", "program": "The DFT code; the learned potential PET-OMat; the learned potential PET-MAD", "settings": {"functional": "PBEsol", "axes": false}, "run_in": "PBEsol", "by_quantity": ["bulk modulus: PBEsol, Reuss's bound at 300 K, on the crystal relaxed again in that", "Grüneisen parameter: PBEsol, quasi-harmonic to first order, at 300 K, on the crystal relaxed again in that", "heat capacity: PBEsol, quasi-harmonic to first order, at constant pressure, with the electrons' part, if any, at 300 K, on the crystal relaxed again in that", "linear thermal expansion: PBEsol, quasi-harmonic to first order, at 300 K, on the crystal relaxed again in that; a mean over directions", "mean linear thermal expansion: PBEsol, quasi-harmonic to first order, on the crystal relaxed again in that; a mean over directions"], "in_general": "Phonons at a few wavevectors are calculated with the crystal pulled and pushed, after relaxing it in the chosen functional. Grüneisen's relation gives the expansion, at the volume of 0 K. Further anharmonicity and magnetic disorder are left out. For 50 simple crystals at 300 K, PBEsol and r²SCAN were typically 5–10% off measurement, and one time in ten a quarter off (Adachi, 2009; Corruccini and Gniewek, 1961; others). The DFT code gives the forces and stresses. Our own scripts take the compliance and the phonons by finite differences, and sum over the modes. Learned potentials, on structures that they relaxed, usually guide the choice of wavevectors and swelling.", "caveats": ["This first-order formula was chosen here over the full quasi-harmonic one because it matched measured expansions better, and this crystal may have been among those compared."]}, "caution": "Some of these results are doubtful; see the notes after them.", "values": {"mean_linear_thermal_expansion_at_300_K_by_PBEsol_in_10⁻⁶/K": 9.9, "mean_linear_thermal_expansion_from_300_to_1000_K_by_PBEsol_in_10⁻⁶/K": 11.3, "mean_Grüneisen_parameter_at_300_K_by_PBEsol": 1.48, "thermal_pressure_coefficient_at_300_K_by_PBEsol_in_MPa/K": 5.49, "Reuss_bulk_modulus_at_300_K_by_PBEsol_in_GPa": "181.5 (and 190.0 at 0 K without vibrations)", "heat_capacity_at_constant_pressure_at_300_K_by_PBEsol_in_J/(K·mol_of_atoms)": 21.6, "volume_at_300_K_with_vibrations_by_PBEsol_in_Å³_per_atom": "9.6 (and 9.48 without them)", "mean_linear_thermal_expansion_at_300_K_in_the_full_quasi-harmonic_approximation_by_PBEsol_in_10⁻⁶/K": 10.4, "share_of_the_positive_part_of_the_expansion_at_300_K_that_modes_with_a_negative_Grüneisen_parameter_cancel_by_PBEsol_in_%": 1}, "structure": {"cell": {"a": 2.885, "b": 9.946, "c": 12.593}, "sites": [["Fe", "4a", 0, 0, 0], ["Fe", "4c", 0, 0.4944, 0.25], ["Fe", "8f", 0, 0.2625, 0.6156], ["O", "4c", 0, 0.8458, 0.25], ["O", "8f", 0, 0.0793, 0.1484], ["O", "8f", 0, 0.3654, 0.0358]], "relaxed_in": "r²SCAN+U (U = 2.5 eV on Fe)", "starting_structure": "a measured one from the Crystallography Open Database"}, "notes_on_the_results": {"notes": ["Thermal expansion, quasi-harmonic to first order, in the DFT code with PBEsol, after relaxing the crystal again in that method, to 9.48 Å³ per atom. There it has lost its gap, so these are the phonons of another electronic state. Its largest moment there is 3.32 μB, where r²SCAN+U gave 3.96. The phonons are frozen waves at 6 special wavevectors, in supercells of up to 72 atoms, with the crystal pulled and pushed by up to 0.8%. As a check, a set that samples the zone more coarsely (2 special wavevectors, in supercells of up to 72 atoms) gives a mean coefficient of 9.5 × 10⁻⁶/K and a mean Grüneisen parameter of 1.43. Both sets were chosen from the lattice alone, since none of the learned potentials could guide the choice.", "At 300 K the mean linear coefficient is 9.9 × 10⁻⁶/K. The mean coefficient is 4.2 at 100 K, 8.2 at 200 K, 10.7 at 400 K, 11.1 at 500 K, 11.5 at 700 K, 11.7 at 1000 K and 11.9 at 1300 K, and averages 11.3 from 300 to 1000 K. The modes and the stiffness are kept as at 0 K, so a real crystal's coefficient usually rises further when hot.", "At 300 K the coefficient is the mean Grüneisen parameter, 1.48, times the heat capacity, 3.71 J/(K cm³), over three times the bulk modulus, 185.0 GPa by Reuss's bound, all at the volume that zero-point motion gives at 0 K. The first two multiply to the thermal pressure coefficient, by which the pressure rises at fixed volume: 5.49 MPa/K. The full quasi-harmonic approximation, which lets the crystal soften as it swells and here, as a simplification, takes each frequency as a straight line in the strain, gives 10.4 × 10⁻⁶/K, which is no surer.", "The lowest third of the modes, at 131 cm⁻¹ on average and with 82% of their kinetic energy on Fe, have a Grüneisen parameter of 1.36, and add 3.4 × 10⁻⁶/K to the mean coefficient. For the middle third (277 cm⁻¹, 56% on O) those are 1.59 and 3.6, and for the highest (443 cm⁻¹, 93% on O) 1.58 and 2.9. In the coarser set of wavevectors the parameters differ from these by up to 0.16, and the frequencies by up to 4%. Modes with a negative Grüneisen parameter cancel 1% of what the rest adds. In the coarser set that share is 0%.", "Zero-point motion changes the static crystal's volume by +0.74%, and warming to 300 K by a further +0.52%, which makes 9.60 Å³ per atom. That takes the bulk modulus from the static crystal's 190.0 GPa to 181.5. The heat capacity at 300 K is 21.3 J/(K·mol of atoms) at constant volume, and 21.6 at constant pressure. Of each, 0.3 is the electrons'.", "The calculated modes' frequencies follow, in cm⁻¹ at the volume of 0 K, with each one's Grüneisen parameter under an even pressure in brackets. At q = (0, 0, 1/2), which stands for 12.5% of the zone: 2 × 29 (5.67), 2 × 43 (1.43), 2 × 84 (1.94), 2 × 99 (2.32), 2 × 109 (1.60), 2 × 121 (0.66), 2 × 136 (1.25), 2 × 151 (1.17), 2 × 177 (2.06), 2 × 181 (2.21), 2 × 199 (1.55), 2 × 241 (2.23), 2 × 260 (1.91), 2 × 262 (2.26), 2 × 283 (1.73), 2 × 304 (1.76), 2 × 319 (2.17), 2 × 328 (1.57), 2 × 344 (2.18), 2 × 382 (1.91), 2 × 414 (1.64), 2 × 427 (1.50), 2 × 430 (1.32), 2 × 441 (1.41), 2 × 468 (1.56), 2 × 486 (1.63), 2 × 518 (1.48). At q = (1, 0, 1/2) ≡ (0, 1, 1/2), which stands for 12.5% of the zone: 2 × 85 (4.27), 2 × 93 (0.54), 2 × 100 (1.04), 2 × 102 (1.39), 2 × 117 (1.03), 2 × 130 (1.47), 2 × 136 (1.83), 2 × 139 (1.25), 2 × 185 (2.23), 2 × 195 (2.10), 2 × 209 (1.39), 2 × 229 (2.00), 2 × 251 (1.31), 2 × 255 (2.04), 2 × 275 (2.26), 2 × 307 (2.15), 2 × 318 (2.27), 2 × 341 (1.98), 2 × 366 (1.34), 2 × 372 (1.57), 2 × 382 (1.57), 2 × 400 (1.41), 2 × 435 (1.65), 2 × 453 (1.46), 2 × 467 (1.66), 2 × 493 (1.43), 2 × 520 (1.56). At q = (1/4, 1/4, 1/2), which stands for 25.0% of the zone: 2 × 84 (2.25), 2 × 96 (1.07), 2 × 108 (0.59), 2 × 121 (1.49), 2 × 135 (0.96), 2 × 150 (1.83), 2 × 161 (1.67), 2 × 175 (0.77), 2 × 197 (1.45), 2 × 202 (1.32), 2 × 221 (1.54), 2 × 239 (1.13), 2 × 244 (1.46), 2 × 267 (1.55), 2 × 286 (1.63), 2 × 313 (1.80), 2 × 330 (1.46), 2 × 349 (1.99), 2 × 376 (1.83), 2 × 391 (1.82), 2 × 406 (1.47), 2 × 432 (1.67), 2 × 443 (1.67), 2 × 463 (1.68), 2 × 481 (1.30), 2 × 489 (1.55), 2 × 519 (1.51). At q = (1/4, 3/4, 1/2), which stands for 25.0% of the zone: 2 × 92 (1.10), 2 × 99 (1.47), 2 × 112 (0.17), 2 × 121 (0.84), 2 × 136 (1.30), 2 × 145 (1.08), 2 × 156 (1.06), 2 × 183 (1.33), 2 × 197 (1.14), 2 × 214 (1.00), 2 × 224 (2.12), 2 × 236 (1.57), 2 × 252 (1.22), 2 × 273 (1.57), 2 × 311 (2.07), 2 × 328 (1.62), 2 × 340 (1.75), 2 × 351 (1.94), 2 × 370 (1.80), 2 × 381 (1.45), 2 × 407 (1.79), 2 × 418 (1.61), 2 × 433 (1.50), 2 × 462 (1.49), 2 × 473 (1.53), 2 × 491 (1.45), 2 × 516 (1.61). At q = (1/2, 1/2, 1/2), which stands for 12.5% of the zone: 2 × 75 (−2.28), 2 × 109 (1.85), 2 × 122 (0.41), 2 × 129 (3.04), 2 × 130 (0.95), 2 × 147 (1.29), 2 × 164 (1.32), 2 × 166 (1.25), 2 × 208 (0.73), 2 × 217 (0.80), 2 × 237 (1.60), 2 × 253 (0.84), 2 × 262 (1.64), 2 × 274 (1.22), 2 × 316 (1.17), 2 × 338 (2.06), 2 × 340 (1.77), 2 × 367 (1.12), 2 × 381 (1.96), 2 × 403 (1.53), 2 × 427 (1.82), 2 × 437 (1.74), 2 × 446 (1.64), 2 × 458 (1.90), 2 × 491 (1.46), 2 × 503 (1.25), 2 × 526 (1.40). At q = (1/2, 1/2, 1/2), which stands for 12.5% of the zone: 2 × 89 (−1.72), 2 × 111 (2.24), 2 × 122 (0.83), 2 × 127 (1.09), 2 × 136 (2.49), 2 × 139 (2.05), 2 × 156 (1.30), 2 × 164 (1.12), 2 × 219 (1.14), 2 × 223 (0.73), 2 × 231 (0.71), 2 × 259 (0.89), 2 × 277 (0.96), 2 × 287 (1.72), 2 × 294 (1.78), 2 × 334 (1.56), 2 × 344 (2.17), 2 × 372 (1.65), 2 × 374 (1.61), 2 × 398 (1.45), 2 × 423 (1.75), 2 × 437 (1.53), 2 × 451 (1.70), 2 × 468 (1.57), 2 × 488 (1.53), 2 × 501 (1.38), 2 × 525 (1.52). Here q is in the reciprocal axes of the conventional cell. After ≡ comes the shortest equivalent wavevector.", "In DFT the crystal is stable at the wavevectors that were calculated, at the volume that it has at rest. The electrons are smeared by 0.25 eV, which can hide an instability that comes from states near the Fermi level. But in the learned potential PET-OMat, which relaxes the structure in place of DFT, the crystal has an imaginary mode of 1136i cm⁻¹ at rest or under a slight strain. None of the distortions that DFT tried, frozen in with nothing relaxed, lowers its energy noticeably. If it has a very soft mode after all, DFT's wavevectors miss what that adds. Left out are defects, melting and other changes of phase, and any anharmonicity beyond the modes' shift with strain. The spins keep their order at 0 K, so what its loss does to the volume, which makes Invar and other magnets shrink, is left out too."], "on_the_method": {"caveats": ["In DFT the crystal is stable at the wavevectors that were calculated, at the volume that it has at rest. The electrons are smeared by 0.25 eV, which can hide an instability that comes from states near the Fermi level. But in the learned potential PET-OMat, which relaxes the structure in place of DFT, the crystal has an imaginary mode of 1136i cm⁻¹ at rest or under a slight strain."]}}, "run_times": {"this_calculation": ["PBEsol single point (36 atoms, 30 k-points, spin-polarised): 3.9 min on 4 vCPUs (Intel Xeon).", "PBEsol single point, 273 runs (spin-polarised): from 52 s (36 atoms, 120 k-points) to 42 min (72 atoms, 60 k-points) on 16 vCPUs, summing to 55 h.", "PBEsol relaxation (36 atoms, 126 k-points, spin-polarised, 11 steps): 13 min on 16 vCPUs (Intel Xeon).", "The learned potential PET-OMat, relaxation, and quasi-harmonic phonons in supercells (18-atom unit cell): 2.4 min on 4 vCPUs (AMD EPYC).", "The learned potential PET-OMat, search for soft phonons and shears in small supercells, with nothing relaxed (36-atom unit cell, 8 irreducible q-points): 53 s on 4 vCPUs (AMD EPYC).", "The learned potential PET-MAD, search for soft phonons and shears in small supercells, with nothing relaxed (36-atom unit cell, 8 irreducible q-points): 63 s on 4 vCPUs (AMD EPYC).", "Together these used 884 vCPU-hours."]}}